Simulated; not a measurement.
{"material": "Sb(0001) on Al₂O₃(0001) (corundum structure)", "family": "metal films on oxides and halides", "design": {"metal": "Sb(0001)", "substrate": "Al2O3(0001)"}, "interface": "Sb(0001) on Al₂O₃(0001) (corundum structure)", "metal_structure": "α-arsenic", "model": "A clean film on a clean face, at 0 K. It is strained to a common cell with at least six of its atoms to a layer, and never to a smaller one or a multiple of that, even where the two lattices match, so it usually meets the face at many different sites. The work of adhesion is the work to part them, or twice the metal's surface energy if that is less. The contact angle follows from it by the Young–Dupré equation.", "method": "r²SCAN+rVV10 with PAW at 450 eV, in the DFT code. The learned potential PET-MAD searched for the face's reconstruction and the film's placing, and DFT relaxed the lowest that it found, with the ceramic's lower half held and the film's outer layers rigid. There is no dipole correction. The metal's surface energy is for the film's own strain, by r²SCAN+rVV10, with its own PAW datasets and a smooth cutoff centred on 300 eV. The crystal was strained in the plane as the film is, and its planes' spacing was relaxed. A slab of eight such planes, with one cell in the plane and so no room to reconstruct, was relaxed, and counted from that crystal. With no strain that method gives 0.29 J/m², against 0.30 at 450 eV in the DFT code. Each material's crystal, the ceramic's surface energy and an insulator's band edges were calculated once beforehand, and aren't among this design's timed runs. The crystals and edges are from the DFT code, and a surface energy whose method isn't given above is from the DFT code.", "check_against_measurements": {"summary": "The work of adhesion was compared with published wetting, mostly read at second hand (Harding 1970, Ogino 1973, Li 1992, Gladkikh 2015, and others). Nearly all is of liquid drops, whose works were divided by 0.78, the median ratio of the liquids' measured tensions to the calculated surface energies. On 46 pairs, changes were 0.73 J/m² off, against 0.84 for predicting none, but changes of substrate alone were no better than predicting none, and Fe, Co and Ni on silica came out about 1 J/m² too low. So the least change is supported only for a change of metal. A single contact angle, fitted to all pairs, does better, at 0.60. Pairs that reacted in the laboratory were left out, though some are allowed here, such as Ti on MgO. The angle was not scored, and the height and the barrier are unchecked. Three pairs that were found later, on Y₂O₃ and BaTiO₃, were missed by 0.4 to 0.6 J/m², and leave those figures nearly as they are. Only 16 of the listed crystals were compared, so the rest are unchecked, as are films of Sb, Bi and compounds.", "properties": {"work of adhesion": {"bar": "missed, with an error in a change of 0.73 J/m² where at most 0.45 was allowed, and 73% of signs right where 80% were needed", "least_change_taken_as_resolved": "0.8 J/m²"}}, "failed": {"a work of adhesion's change between two substrates": "an error in a change of 0.68 J/m², against a bar of 0.45 and 0.60 for predicting no change"}}, "caution": "Some of these results are doubtful; see the notes after them.", "work_of_adhesion_J_per_m2": 0.43, "work_to_part_J_per_m2": 0.43, "work_to_part_before_sides_relax_J_per_m2": 0.55, "work_to_part_by_PET_MAD_J_per_m2": 0.24, "given_back_as_sides_relax_J_per_m2": {"film": 0.02, "ceramic": 0.11}, "contact_angle_degrees": 35, "metal_surface_energy_J_per_m2": 0.24, "ceramic_surface_energy_mean_of_both_faces_J_per_m2": 2.13, "first_layer_above_highest_ceramic_atom_angstrom": 2.65, "first_layer_to_nearest_ceramic_atom": {"Sb–Al": {"least_angstrom": 2.84, "mean_angstrom": 3.33, "film_atoms": 9, "film_atoms_near_the_least": 4, "near_means_within_angstrom": 0.35}, "Sb–O": {"least_angstrom": 3.11, "mean_angstrom": 3.23, "film_atoms": 9, "film_atoms_near_the_least": 9, "near_means_within_angstrom": 0.35}}, "in_the_top_angstrom_of_a_cell_of_the_bare_face": "1 Al and 3 O", "area_angstrom2": 136.9, "film_principal_strains": [-0.0316, -0.0316], "angle_as_laid_between_film_shortest_in_plane_bond_and_face_shortest_repeat_degrees": 19.1, "k_mesh": [3, 3, 1], "electron_barrier_with_HSE06_edges_eV": 5.03, "ceramic_HSE06_gap_on_its_mesh_eV": 8.16, "barrier_range_over_the_middle_atoms_eV": 0.57, "barrier_definition": "The bulk's HSE06 conduction edge, lined up on the electrostatic potential at the slab's middle atoms, less the slab's r²SCAN+rVV10 Fermi level. The range is the span of those atoms' line-ups. That span is between single sites of a thin, relaxed slab, and isn't the mean's error. In 173 test designs the innermost atoms alone moved the mean by at most about 0.25 eV.", "bulk_HSE06_and_r2SCAN_edges_seconds_on_16_CPUs": 27, "crystals": ["Sb is indexed in R-3m, with a = 4.328 Å, c = 11.344 Å, as DFT relaxed it. It started from the Crystallography Open Database's entry 9009655, which PET-MAD relaxed first."], "structure_relaxed_by_PET_MAD": {"cell_angstrom": [[-11.88, 4.115, 0.0], [2.376, -12.346, 0.0], [0.0, 0.0, 30.386]], "elements": ["Al", "Al", "Al", "Al", "Al", "Al", "Al", "O", "O", "O", "O", "O", "O", "O", "O", "O", "O", "O", "O", "O", "O", "O", "O", "O", "O", "O", "O", "O", "Al", "Al", "Al", "Al", "Al", "Al", "Al", "Al", "Al", "Al", "Al", "Al", "Al", "Al", "O", "O", "O", "O", "O", "O", "O", "O", "O", "O", "O", "O", "O", "O", "O", "O", "O", "O", "O", "O", "O", "Al", "Al", "Al", "Al", "Al", "Al", "Al", "Al", "Al", "Al", "Al", "Al", "Al", "Al", "O", "O", "O", "O", "O", "O", "O", "O", "O", "O", "O", "O", "O", "O", "O", "O", "O", "O", "O", "O", "O", "Al", "Al", "Al", "Al", "Al", "Al", "Al", "Al", "Al", "Al", "Al", "Al", "Al", "Al", "O", "O", "O", "O", "O", "O", "O", "O", "O", "O", "O", "O", "O", "O", "O", "O", "O", "O", "O", "O", "O", "Al", "Al", "Al", "Al", "Al", "Al", "Al", "Sb", "Sb", "Sb", "Sb", "Sb", "Sb", "Sb", "Sb", "Sb", "Sb", "Sb", "Sb", "Sb", "Sb", "Sb", "Sb", "Sb", "Sb", "Sb", "Sb", "Sb", "Sb", "Sb", "Sb", "Sb", "Sb", "Sb", "Sb", "Sb", "Sb", "Sb", "Sb", "Sb", "Sb", "Sb", "Sb", "Sb", "Sb", "Sb", "Sb", "Sb", "Sb", "Sb", "Sb", "Sb", "Sb", "Sb", "Sb", "Sb", "Sb", "Sb", "Sb", "Sb", "Sb"], "positions_angstrom": [[-4.754, -5.49, 5.5], [-7.13, -1.374, 5.5], [-9.506, 2.741, 5.5], [-0.002, -5.49, 5.5], [-2.378, -1.374, 5.5], [-2.378, -9.605, 5.5], [-9.506, -5.49, 5.5], [-0.876, -6.924, 5.658], [-3.252, -2.809, 5.658], [-5.628, 1.307, 5.658], [-8.004, -2.809, 5.658], [-10.38, 1.307, 5.658], [1.5, -11.04, 5.658], [-5.628, -6.924, 5.658], [-3.074, -5.529, 5.659], [-5.45, -1.413, 5.659], [-7.826, 2.702, 5.659], [-10.203, -1.413, 5.659], [-0.698, -1.413, 5.659], [-0.698, -9.644, 5.659], [-7.826, -5.529, 5.659], [-3.183, -8.13, 5.658], [-5.559, -4.015, 5.658], [-7.935, 0.101, 5.658], [-10.311, -4.015, 5.658], [-0.807, -4.015, 5.658], [-3.183, 0.101, 5.658], [-7.935, -8.13, 5.658], [-4.754, -8.233, 6.536], [-7.13, -4.117, 6.536], [-9.506, -0.002, 6.536], [-0.002, -8.233, 6.536], [-2.378, -4.117, 6.536], [-4.754, -0.002, 6.536], [-0.002, -0.002, 6.536], [-2.378, -6.861, 6.803], [-4.754, -2.745, 6.803], [-7.13, 1.37, 6.803], [-9.506, -2.745, 6.803], [-0.002, -2.745, 6.803], [-0.002, -10.976, 6.803], [-7.13, -6.861, 6.803], [-1.479, -8.235, 7.804], [-3.855, -4.12, 7.804], [-6.231, -0.004, 7.804], [-8.607, -4.12, 7.804], [-10.983, -0.004, 7.804], [-1.479, -0.004, 7.804], [-6.231, -8.235, 7.804], [-6.387, -5.394, 7.804], [-8.763, -1.279, 7.804], [-11.139, 2.836, 7.804], [-1.635, -5.394, 7.804], [-4.011, -1.279, 7.804], [-4.011, -9.51, 7.804], [0.742, -9.51, 7.804], [-4.017, -6.95, 7.804], [-6.394, -2.835, 7.804], [-8.77, 1.281, 7.804], [0.735, -6.95, 7.804], [-1.641, -2.835, 7.804], [-4.017, 1.281, 7.804], [-8.77, -6.95, 7.804], [-4.752, -5.487, 8.661], [-7.128, -1.372, 8.661], [-9.504, 2.744, 8.661], [-0.0, -5.487, 8.661], [-2.376, -1.372, 8.661], [-2.376, -9.603, 8.661], [-9.504, -5.487, 8.661], [-4.756, -8.234, 9.149], [-7.128, -4.118, 9.15], [-9.507, 0.002, 9.144], [0.004, -8.23, 9.139], [-2.378, -4.119, 9.133], [-4.754, -0.0, 9.121], [0.002, 0.003, 9.148], [-3.272, -5.49, 10.001], [-5.642, -1.362, 10.005], [-8.033, 2.734, 9.984], [-10.406, -1.376, 9.985], [-0.912, -1.374, 9.982], [-0.892, -9.6, 9.996], [-8.033, -5.487, 9.977], [-5.482, -4.208, 9.984], [-7.869, -0.092, 9.993], [-7.861, -8.328, 9.977], [-0.745, -4.207, 9.985], [-3.128, -0.091, 10.006], [-3.104, -8.332, 9.985], [-10.24, -4.202, 10.004], [-5.488, -6.762, 9.976], [-7.867, -2.638, 9.992], [-10.248, 1.468, 9.993], [-0.741, -6.77, 9.99], [-3.115, -2.66, 9.998], [-5.485, 1.45, 10.003], [1.633, -10.872, 9.983], [-2.385, -6.871, 10.996], [-4.763, -2.762, 10.995], [-7.148, 1.385, 10.996], [-9.496, -2.739, 11.002], [-0.0, -2.73, 10.987], [0.025, -10.967, 10.995], [-7.128, -6.864, 10.98], [-4.76, -5.515, 11.262], [-7.149, -1.375, 11.268], [-9.518, 2.756, 11.264], [-0.001, -5.488, 11.242], [-2.36, -1.37, 11.262], [-2.379, -9.591, 11.262], [-9.478, -5.48, 11.263], [-3.891, -6.83, 12.153], [-6.267, -2.683, 12.147], [-8.645, 1.442, 12.161], [0.874, -6.79, 12.139], [-1.506, -2.688, 12.149], [-1.491, -10.904, 12.138], [-8.624, -6.8, 12.117], [-1.664, -8.192, 12.16], [-4.069, -4.093, 12.159], [-6.442, 0.043, 12.14], [-8.773, -4.066, 12.157], [0.684, -4.072, 12.113], [-1.663, 0.038, 12.146], [-6.425, -8.188, 12.123], [-1.573, -5.595, 12.127], [-3.942, -1.484, 12.142], [-3.949, -9.698, 12.137], [-8.718, -1.447, 12.167], [-11.095, 2.664, 12.148], [0.827, -9.702, 12.161], [-6.331, -5.593, 12.114], [-4.772, -8.252, 12.541], [-7.099, -4.129, 12.524], [-9.533, 0.023, 12.449], [0.017, -8.231, 12.388], [-2.385, -4.124, 12.342], [-4.751, 0.001, 12.2], [0.007, 0.026, 12.535], [-13.273, -6.001, 15.325], [-14.82, 2.165, 15.287], [-9.357, -7.512, 15.374], [-14.051, -1.902, 15.348], [-10.788, 0.744, 15.362], [-17.131, -4.621, 15.392], [-10.142, -3.325, 15.341], [-18.817, 3.536, 15.317], [-18.114, -0.47, 15.356], [-10.901, -5.62, 16.914], [-12.463, 2.557, 16.916], [-18.83, -2.824, 16.831], [-11.676, -1.485, 16.948], [-20.324, 5.404, 16.921], [-14.802, -4.182, 16.974], [-19.653, 1.306, 16.962], [-16.414, 4.007, 16.872], [-15.675, -0.074, 16.891], [-18.012, 5.842, 19.595], [-17.22, 1.727, 19.595], [-14.052, 4.47, 19.595], [-16.428, -2.389, 19.595], [-13.26, 0.355, 19.595], [-10.092, 3.098, 19.595], [-12.468, -3.76, 19.595], [-9.3, -1.017, 19.595], [-8.508, -5.132, 19.595], [-13.26, -6.047, 21.105], [-14.844, 2.184, 21.105], [-9.3, -7.419, 21.105], [-14.052, -1.932, 21.105], [-10.884, 0.812, 21.105], [-17.22, -4.675, 21.105], [-10.092, -3.303, 21.105], [-18.804, 3.556, 21.105], [-18.012, -0.56, 21.105], [-10.884, -5.59, 23.376], [-12.468, 2.641, 23.376], [-18.804, -2.846, 23.376], [-11.676, -1.474, 23.376], [-20.388, 5.385, 23.376], [-14.844, -4.218, 23.376], [-19.596, 1.269, 23.376], [-16.428, 4.013, 23.376], [-15.636, -0.102, 23.376], [-18.012, 5.842, 24.886], [-17.22, 1.727, 24.886], [-14.052, 4.47, 24.886], [-16.428, -2.389, 24.886], [-13.26, 0.355, 24.886], [-10.092, 3.098, 24.886], [-12.468, -3.76, 24.886], [-9.3, -1.017, 24.886], [-8.508, -5.132, 24.886]]}, "structure_relaxed_by_DFT": {"cell_angstrom": [[-11.88, 4.115, 0.0], [2.376, -12.346, 0.0], [0.0, 0.0, 30.386]], "elements": ["Al", "Al", "Al", "Al", "Al", "Al", "Al", "O", "O", "O", "O", "O", "O", "O", "O", "O", "O", "O", "O", "O", "O", "O", "O", "O", "O", "O", "O", "O", "Al", "Al", "Al", "Al", "Al", "Al", "Al", "Al", "Al", "Al", "Al", "Al", "Al", "Al", "O", "O", "O", "O", "O", "O", "O", "O", "O", "O", "O", "O", "O", "O", "O", "O", "O", "O", "O", "O", "O", "Al", "Al", "Al", "Al", "Al", "Al", "Al", "Al", "Al", "Al", "Al", "Al", "Al", "Al", "O", "O", "O", "O", "O", "O", "O", "O", "O", "O", "O", "O", "O", "O", "O", "O", "O", "O", "O", "O", "O", "Al", "Al", "Al", "Al", "Al", "Al", "Al", "Al", "Al", "Al", "Al", "Al", "Al", "Al", "O", "O", "O", "O", "O", "O", "O", "O", "O", "O", "O", "O", "O", "O", "O", "O", "O", "O", "O", "O", "O", "Al", "Al", "Al", "Al", "Al", "Al", "Al", "Sb", "Sb", "Sb", "Sb", "Sb", "Sb", "Sb", "Sb", "Sb", "Sb", "Sb", "Sb", "Sb", "Sb", "Sb", "Sb", "Sb", "Sb", "Sb", "Sb", "Sb", "Sb", "Sb", "Sb", "Sb", "Sb", "Sb", "Sb", "Sb", "Sb", "Sb", "Sb", "Sb", "Sb", "Sb", "Sb", "Sb", "Sb", "Sb", "Sb", "Sb", "Sb", "Sb", "Sb", "Sb", "Sb", "Sb", "Sb", "Sb", "Sb", "Sb", "Sb", "Sb", "Sb"], "positions_angstrom": [[-4.754, -5.49, 5.5], [-7.13, -1.374, 5.5], [-9.506, 2.741, 5.5], [-0.002, -5.49, 5.5], [-2.378, -1.374, 5.5], [-2.378, -9.605, 5.5], [-9.506, -5.49, 5.5], [-0.876, -6.924, 5.658], [-3.252, -2.809, 5.658], [-5.628, 1.307, 5.658], [-8.004, -2.809, 5.658], [-10.38, 1.307, 5.658], [1.5, -11.04, 5.658], [-5.628, -6.924, 5.658], [-3.074, -5.529, 5.659], [-5.45, -1.413, 5.659], [-7.826, 2.702, 5.659], [-10.203, -1.413, 5.659], [-0.698, -1.413, 5.659], [-0.698, -9.644, 5.659], [-7.826, -5.529, 5.659], [-3.183, -8.13, 5.658], [-5.559, -4.015, 5.658], [-7.935, 0.101, 5.658], [-10.311, -4.015, 5.658], [-0.807, -4.015, 5.658], [-3.183, 0.101, 5.658], [-7.935, -8.13, 5.658], [-4.754, -8.233, 6.536], [-7.13, -4.117, 6.536], [-9.506, -0.002, 6.536], [-0.002, -8.233, 6.536], [-2.378, -4.117, 6.536], [-4.754, -0.002, 6.536], [-0.002, -0.002, 6.536], [-2.378, -6.861, 6.803], [-4.754, -2.745, 6.803], [-7.13, 1.37, 6.803], [-9.506, -2.745, 6.803], [-0.002, -2.745, 6.803], [-0.002, -10.976, 6.803], [-7.13, -6.861, 6.803], [-1.479, -8.235, 7.804], [-3.855, -4.12, 7.804], [-6.231, -0.004, 7.804], [-8.607, -4.12, 7.804], [-10.983, -0.004, 7.804], [-1.479, -0.004, 7.804], [-6.231, -8.235, 7.804], [-6.387, -5.394, 7.804], [-8.763, -1.279, 7.804], [-11.139, 2.836, 7.804], [-1.635, -5.394, 7.804], [-4.011, -1.279, 7.804], [-4.011, -9.51, 7.804], [0.742, -9.51, 7.804], [-4.017, -6.95, 7.804], [-6.394, -2.835, 7.804], [-8.77, 1.281, 7.804], [0.735, -6.95, 7.804], [-1.641, -2.835, 7.804], [-4.017, 1.281, 7.804], [-8.77, -6.95, 7.804], [-4.752, -5.487, 8.661], [-7.128, -1.372, 8.661], [-9.504, 2.744, 8.661], [0.0, -5.487, 8.661], [-2.376, -1.372, 8.661], [-2.376, -9.603, 8.661], [-9.504, -5.487, 8.661], [-4.76, -8.235, 9.14], [-7.127, -4.118, 9.14], [-9.507, 0.004, 9.133], [0.004, -8.229, 9.112], [-2.378, -4.118, 9.106], [-4.754, 0.0, 9.055], [0.004, 0.008, 9.139], [-3.265, -5.483, 10.006], [-5.609, -1.326, 10.036], [-8.034, 2.73, 9.98], [-10.41, -1.375, 9.974], [-0.924, -1.365, 9.975], [-0.888, -9.588, 9.996], [-8.039, -5.484, 9.966], [-5.479, -4.204, 9.976], [-7.87, -0.095, 9.983], [-7.861, -8.327, 9.969], [-0.755, -4.206, 9.987], [-3.171, -0.084, 10.03], [-3.106, -8.347, 9.975], [-10.251, -4.196, 10.008], [-5.484, -6.758, 9.966], [-7.855, -2.628, 9.985], [-10.25, 1.473, 9.986], [-0.738, -6.779, 9.991], [-3.107, -2.672, 10.001], [-5.47, 1.409, 10.029], [1.629, -10.868, 9.975], [-2.393, -6.877, 10.987], [-4.762, -2.774, 11.011], [-7.169, 1.383, 11.01], [-9.491, -2.732, 10.993], [0.009, -2.721, 10.98], [0.035, -10.958, 11.01], [-7.13, -6.863, 10.966], [-4.77, -5.518, 11.256], [-7.164, -1.37, 11.279], [-9.52, 2.763, 11.258], [0.007, -5.483, 11.235], [-2.351, -1.373, 11.275], [-2.384, -9.588, 11.273], [-9.471, -5.479, 11.256], [-3.898, -6.834, 12.138], [-6.276, -2.688, 12.131], [-8.656, 1.447, 12.161], [0.879, -6.781, 12.13], [-1.493, -2.689, 12.145], [-1.494, -10.917, 12.107], [-8.622, -6.801, 12.096], [-1.676, -8.188, 12.153], [-4.074, -4.102, 12.158], [-6.436, 0.05, 12.114], [-8.769, -4.062, 12.141], [0.689, -4.069, 12.095], [-1.65, 0.041, 12.132], [-6.426, -8.181, 12.106], [-1.568, -5.601, 12.111], [-3.946, -1.482, 12.114], [-3.96, -9.69, 12.12], [-8.729, -1.439, 12.164], [-11.094, 2.672, 12.139], [0.836, -9.7, 12.158], [-6.342, -5.588, 12.088], [-4.779, -8.25, 12.543], [-7.102, -4.13, 12.529], [-9.538, 0.03, 12.472], [0.013, -8.226, 12.235], [-2.385, -4.125, 12.185], [-4.754, -0.005, 11.791], [0.013, 0.033, 12.541], [-13.274, -5.994, 15.104], [-14.827, 2.188, 15.064], [-9.363, -7.478, 15.284], [-14.058, -1.958, 15.171], [-10.824, 0.765, 15.207], [-17.152, -4.659, 15.306], [-10.097, -3.308, 15.2], [-18.855, 3.528, 15.112], [-18.096, -0.471, 15.251], [-10.947, -5.581, 16.767], [-12.512, 2.563, 16.757], [-18.825, -2.823, 16.717], [-11.689, -1.493, 16.762], [-20.354, 5.342, 16.781], [-14.782, -4.212, 16.826], [-19.644, 1.333, 16.831], [-16.434, 4.017, 16.632], [-15.624, -0.06, 16.7], [-18.028, 5.85, 19.182], [-17.236, 1.734, 19.182], [-14.068, 4.478, 19.182], [-16.444, -2.381, 19.182], [-13.276, 0.362, 19.182], [-10.108, 3.106, 19.182], [-12.484, -3.753, 19.182], [-9.316, -1.009, 19.182], [-8.524, -5.125, 19.182], [-13.276, -6.039, 20.692], [-14.86, 2.192, 20.692], [-9.316, -7.411, 20.692], [-14.068, -1.924, 20.692], [-10.9, 0.82, 20.692], [-17.236, -4.668, 20.692], [-10.108, -3.296, 20.692], [-18.82, 3.563, 20.692], [-18.028, -0.552, 20.692], [-10.9, -5.582, 22.963], [-12.484, 2.649, 22.963], [-18.82, -2.838, 22.963], [-11.692, -1.467, 22.963], [-20.404, 5.392, 22.963], [-14.86, -4.21, 22.963], [-19.612, 1.277, 22.963], [-16.444, 4.021, 22.963], [-15.652, -0.095, 22.963], [-18.028, 5.85, 24.473], [-17.236, 1.734, 24.473], [-14.068, 4.478, 24.473], [-16.444, -2.381, 24.473], [-13.276, 0.362, 24.473], [-10.108, 3.106, 24.473], [-12.484, -3.753, 24.473], [-9.316, -1.009, 24.473], [-8.524, -5.125, 24.473]]}, "notes_on_the_results": {"warnings": ["The ceramic's top, from which the height is taken, is at its highest Al, and 0.26 Å above the bare face's. Of the atoms in its outer 1 Å, 4 of 7 Al have risen by 0.19 to 0.26 Å and 2 of 7 Al have sunk by 0.10 to 0.48 Å. The rest have kept their heights within 0.1 Å.", "To fit the cell, the film's area is reduced by over 5%. The metal's surface energy is that strained film's. The comparison with measurements used unstrained ones, so it doesn't test this one.", "The work to part, the contact angle and any cap on the work of adhesion are the strained film's too. A thick film or a drop would shed the strain, and its values would need a less strained cell."]}, "run_times": ["search of a film's placings with PET-MAD (194 atoms): 122 s on 16 vCPUs (AMD EPYC).", "r²SCAN+rVV10 relaxation of a slab, 5 runs (54 to 194 atoms): 53 to 913 s each on 16 vCPUs (AMD EPYC).", "r²SCAN+rVV10 levels of a slab (194 atoms): 188 s on 16 vCPUs (AMD EPYC).", "r²SCAN+rVV10 relaxation of a metal's crystal and slab, 2 runs (2 to 8 atoms): 34 to 64 s each on 16 vCPUs (Intel Xeon)."]}